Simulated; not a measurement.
{"formula": "Ca6Ga2Sb", "space_group": "Immm", "property": "Bader charges", "method": {"name": "r²SCAN, with Bader's analysis of the density", "program": "our DFT code", "known_error": "In our tests on over 100 crystals, our DFT code's and VASP's mean charges of an element differed by 0.01 e in the median, and by about 0.3 e at most, in perchlorates, where our DFT code's match a calculation with all the electrons."}, "notes": ["Sites are numbered by element in the order of the structure's list, and are given only where an element's atoms differ by 0.05 e or more.", "A Bader charge is not an oxidation state: in a salt it's usually smaller, and in an alloy it also counts how the atoms share the space.", "Our own script averages the atoms' charges, and gives any maximum of the density on a bond between two like atoms of a non-metal or metalloid to those atoms.", "Electrons between the atoms, as in an electride, count as an atom's unless the density has a maximum there.", "The values leave out spin–orbit coupling."], "caution": "The crystal's structure or ground state is in some doubt; see the notes after the results.", "structure": {"cell": {"a": 9.828, "b": 10.179, "c": 11.12}, "sites": [["Ca", "8l", 0, 0.2965, 0.2406], ["Ca", "8m", 0.1884, 0, 0.1663], ["Ca", "8n", 0.2739, 0.3186, 0], ["Ga", "4g", 0, 0.1561, 0], ["Ga", "4i", 0, 0, 0.3863], ["Sb", "2b", 0, 0.5, 0.5], ["Sb", "2d", 0.5, 0, 0.5]], "relaxed_in": "r²SCAN", "starting_structure": "a calculated one from the Alexandria database"}, "values": {"mean_charges_e": {"Ca": 1.21, "Ga": -2.26, "Sb": -2.23}, "charges_of_unlike_sites_e": {"Ca1": 1.12, "Ca2": 1.21, "Ca3": 1.28, "Ga1": -2.34, "Ga2": -2.17, "Sb1": -2.38, "Sb2": -2.08}, "mean_basin_volumes_Å3": {"Ca": 19.0, "Ga": 46.2, "Sb": 61.9}, "electrons_outside_the_atoms_per_formula_unit": 0.49}, "ground_state": {"method": "r²SCAN", "program": "our DFT code", "energy_above_hull_meV_per_atom": 79, "magnetic_order": "ferromagnetic", "kind_of_order_is_decided_in_this_method": false}, "notes_on_the_results": {"notes": ["The density has maxima away from the nuclei, whose 0.49 electrons per formula unit belong to no atom.", "The basins leave out 3% of the cell, where the density is under 0.001 electrons per bohr³ or belongs to no atom.", "The remaining notes are on the crystal's structure and ground state.", "The magnetic order is undecided, since the lowest states are too close to rank with confidence. DFT often gives a metal weak moments that the real one lacks, so this one's may not be real."]}, "run_times": {"this_property": ["Our DFT code, r²SCAN single point with Bader charges (18 atoms, 192 k-points, spin-polarised): 62 s on 16 vCPUs (AMD EPYC)."]}}